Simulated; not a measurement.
{"formula": "K6NiCl8", "space_group": "Fm-3m", "property": "orbital make-up of the electronic states", "method": {"name": "r²SCAN+U+rVV10 (U = 2.4 eV on Ni), with Löwdin's projections of the states", "program": "our DFT code", "known_error": "In our tests on eleven compounds of Cr to Ni, VASP's U, which acts on other orbitals than our DFT code's, gave the d states 1 to 9 points more of the valence edge, in one made the lowest empty state another band's, and moved the d states' centre up by up to 0.4 eV and the anion's p down by up to 0.6 in the five where those were compared, while another choice of orbitals often changes a share by 10 to 60% of itself."}, "notes": ["Our DFT code projects the states on free atoms' orbitals, made orthogonal by Löwdin's method, and our own script averages over energy, so counts and shares are approximate.", "A shell's centre is the mean energy of the middle 80% of its filled states, over all its element's atoms, and its marks are the means around their 10% and 90% points. Its count includes its share of the bonds, so a formally empty shell has one too.", "Energies are from the valence-band top, and states are counted down to −12 eV, or −17 for K 3p and Cl 3p. A shell may have gaps between its marks, so its centre is a mean and needn't be a level. Weight in a distant band can pull a mark far out, and the centre too.", "The U lowers the filled states of the shell that it acts on and raises the empty ones, so these figures depend on its size.", "The shares of the highest filled and the lowest empty state are means over any states that are degenerate with them. Those within 0.3 eV can differ, since a flatter band nearby can outweigh that state.", "The rest of the states lies in shells that aren't named, such as most elements' outer s, or in no orbital, as between the atoms. Most metals' empty p shells aren't projected on, so their neighbours' counts and shares take in part of that weight.", "The remaining notes are on the crystal's structure and ground state.", "In our tests on five chlorides and bromides, the gap in r²SCAN with a U was up to 1.5 eV too narrow.", "r²SCAN+U+rVV10 can choose the wrong magnetic order, or give one to a crystal that really has none."], "caution": "The crystal's structure or ground state is in some doubt; see the notes after the results.", "values": {"filled_shells": {"K 3p": {"electrons_per_atom": 6.0, "centre_eV": -11.28, "lower_mark_eV": -11.4, "upper_mark_eV": -11.1}, "Ni 3d": {"electrons_per_atom": 8.2, "centre_eV": -2.62, "lower_mark_eV": -4.4, "upper_mark_eV": -0.8}, "Cl 3p": {"electrons_per_atom": 5.8, "centre_eV": -1.0, "lower_mark_eV": -2.2, "upper_mark_eV": -0.4}}, "shares_within_0.3_eV_of_the_valence_band_top_percent": {"Cl 3p": 87, "Ni 3d": 12, "the rest": 2}, "shares_within_0.3_eV_of_the_conduction_band_bottom_percent": {"Ni 3d": 83, "Cl 3p": 13, "the rest": 4}, "shares_of_the_highest_filled_state_percent": {"Cl 3p": 87, "Ni 3d": 12, "the rest": 1}, "shares_of_the_lowest_empty_state_percent": {"Ni 3d": 81, "Cl 3p": 11, "the rest": 8}, "other_spins_edge_below_the_valence_band_top_eV": 0.29, "other_spins_edge_above_the_conduction_band_bottom_eV": 1.23, "top_and_bottom_have_opposite_spins": true}, "structure": {"cell": {"a": 12.231}, "sites": [["K", "24d", 0, 0.25, 0.25], ["Ni", "4a", 0, 0, 0], ["Cl", "8c", 0.25, 0.25, 0.25], ["Cl", "24e", 0.2024, 0, 0]], "relaxed_in": "r²SCAN+U+rVV10 (U = 2.4 eV on Ni)", "starting_structure": "a calculated one, made by putting other elements into a structure from the Materials Project or the Crystallography Open Database and relaxing it with the learned potential PET-OMat"}, "ground_state": {"method": "r²SCAN+U+rVV10", "program": "our DFT code", "energy_above_hull_meV_per_atom": 32, "magnetic_order": "ferromagnetic", "kind_of_order_is_decided_in_this_method": false}, "notes_on_the_results": {"notes": ["The highest energy at which K 3p holds most of the states is −10.99 eV, and the next band begins 6.60 eV above that.", "The remaining notes are on the crystal's structure and ground state.", "The magnetic order is undecided, since the lowest states are too close to rank with confidence. The spins lie 8.6 Å or more apart and hardly couple, so they would be paramagnetic at all but the lowest temperatures."]}, "run_times": {"this_property": ["Our DFT code, r²SCAN+U+rVV10 single point with density of states (15 atoms, 4×4×4 k-mesh, 8×8×8 k-mesh for the density of states, spin-polarised): 50 s on 16 vCPUs (Intel Xeon)."]}}